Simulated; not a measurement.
{"formula": "NH4VO(PO4)·H2O", "space_group": "P2_1", "property": "lattice thermal conductivity", "of": {"temperature_K": 600}, "method": {"name": "the phonons' Boltzmann equation with three-phonon, four-phonon and isotope scattering but none by spins, and wave-like tunnelling between branches, on forces from r²SCAN+U+rVV10", "program": "The DFT code, phono3py 4.13 and FourPhonon 1.3, with our own scripts for the force constants", "known_error": "In our tests near 300 K, some in PBEsol, crystals that were too anharmonic for this method or had imaginary modes came out at 0.3 to 4 times the measured value."}, "notes": ["The forces are those of the ferromagnetic state that was calculated, at 0 K. Heat that the spins carry is left out, and so is their scattering of phonons. That scattering would lower the lattice's part, above all where the spins are disordered. In our test at 300 K, MnF₂, MnO and MnTe, and NiO and Fe₂O₃ with a U, came out at 0.7 to 1.4 times their measured conductivities, but Cr₂O₃ at 3.4 times.", "An element's sites are numbered in the order in which the structure lists them.", "Wavevectors q are in the reciprocal axes of the conventional cell.", "The remaining notes are on the crystal's structure and ground state.", "r²SCAN+U+rVV10 can choose the wrong magnetic order, or give one to a crystal that really has none.", "A U can give moments to a compound with one d electron that really has none, as it does the metal SrVO₃, and VO₂, whose ions really pair."], "caution": "Some of these results are doubtful; see the notes after them.", "values": {"conductivity_W_per_m_K": null}, "structure": {"cell": {"a": 7.666, "b": 4.715, "c": 8.42, "beta": 117.31}, "sites": [["N", "2a", 0.1391, 0, -0.1332], ["H", "2a", 0.0676, 0.0411, 0.419], ["H", "2a", 0.0128, 0.9752, 0.7514], ["H", "2a", 0.1316, 0.18, -0.0665], ["H", "2a", 0.1573, 0.8212, -0.0542], ["H", "2a", 0.243, 0.9339, 0.3807], ["H", "2a", 0.2566, 0.0206, 0.8392], ["V", "2a", 0.3534, 0.4099, 0.5885], ["P", "2a", 0.3867, 0.4648, 0.2198], ["O", "2a", 0.1915, 0.5098, 0.0603], ["O", "2a", 0.1812, 0.1007, 0.4019], ["O", "2a", 0.155, 0.5457, 0.5769], ["O", "2a", 0.3923, 0.5987, 0.396], ["O", "2a", 0.4371, 0.1483, 0.2463], ["O", "2a", 0.4418, 0.133, 0.7852]], "relaxed_in": "r²SCAN+U+rVV10 (U = 1 eV on V)", "starting_structure": "a measured one from the Crystallography Open Database"}, "ground_state": {"method": "r²SCAN+U+rVV10", "program": "dft", "energy_above_hull_meV_per_atom": 19, "magnetic_order": "ferromagnetic", "kind_of_order_is_decided_in_this_method": false}, "notes_on_the_results": {"notes": ["The conductivity isn't settled, since the calculation gives its phonons a mean width of 61.2% of their frequencies, counting none as over 100%, which is too wide for the method, whose limit is 8%. That width may be the method's error, since the crystal has stiff bonds, with phonons up to 3559 cm⁻¹, and where such bonds swing, as in a molecular ion, this method can overstate four-phonon scattering. Without four-phonon scattering, whose calculated rates are unsure once they are so high, the mean width would be 6.2%. The fitted force constants give no imaginary phonon.", "Much of the heat would pass by tunnelling between modes, which this method overestimates in a crystal of weakly bound layers, chains or molecules. The solution itself came to 2.23 W/(m K), as a mean over directions. That and the figures below may be far off, and count as no values. In our tests, crystals that were too anharmonic mostly came out at 0.4 to 0.9 times their measured conductivities, but CuI at 4 times. The force constants were fitted to the forces in 142 randomly displaced supercells, with Born charges found by perturbation theory with PBEsol+U, on the crystal as relaxed in that, with a U of 2.4 eV on V.", "By direction, the solution came to 2.37 W/(m K) along a, 2.37 along b and 1.96 along c. The lowest isn't settled, since much of it is tunnelling between modes, which this method overestimates across weakly bound layers or chains. The middle principal value, 2.37, may be too high, since 92% of it is tunnelling between modes, which this method overestimates across weakly bound chains or molecules.", "The heat capacity is 3.20 MJ/(m³ K). In displacements as large as classical thermal motion's, the cubic forces are 23% of the harmonic ones. The strongest bonds set that figure, which says little of a loosely held atom. Over all the modes, most of which carry little heat, the phonons' widths are on average 61.2% of their frequencies, and would be 6.2% without four-phonon scattering. Four-phonon collisions make 68% of the scattering of those that carry the heat.", "Half of the heat is carried by phonons below 87 cm⁻¹, and nine tenths below 1081, in a spectrum that reaches 3559 and whose widest gap runs from 1737 to 3004. Half is carried by free paths of over 0.61 nm, in modes that hold 1.5% of the heat capacity. Half is carried by phonons that are faster than 2.4 km/s, and half by those that live longer than 0.26 ps. These medians follow whichever modes still carry the heat, so more scattering can raise them.", "By frequency, in steps of 200 cm⁻¹ from zero, the shares of the heat are 65, 3, 1, 1, 6 and 23%, with 1% above 1200. By branch, counted from the lowest at each wavevector, the first 6 carry 12, 17, 20, 6, 5 and 1%, and the other 84 together 41%.", "These are the 8 modes with the largest shares of the heat on this mesh of 175 wavevectors, each with its number of equivalent wavevectors, its frequency, speed and lifetime, and their joint share: branch 3 at q = (1/5, 0, −1/5), ×2, 56 cm⁻¹, 5.5 km/s, 0.98 ps, 7.7%; branch 3 at q = (1/5, 0, 0), ×2, 54 cm⁻¹, 5.8 km/s, 0.54 ps, 4.7%; branch 2 at q = (1/5, 1/7, −1/5), ×4, 53 cm⁻¹, 3.4 km/s, 0.58 ps, 3.2%; branch 2 at q = (1/5, 1/7, 0), ×4, 51 cm⁻¹, 3.5 km/s, 0.44 ps, 2.6%; branch 1 at q = (0, 1/7, 0), ×2, 20 cm⁻¹, 2.4 km/s, 1.3 ps, 2.4%; branch 1 at q = (0, 1/7, 1/5), ×4, 16 cm⁻¹, 3.5 km/s, 0.31 ps, 1.8%; branch 2 at q = (1/5, 2/7, 0), ×4, 67 cm⁻¹, 3.1 km/s, 0.39 ps, 1.4%; branch 2 at q = (0, 2/7, 1/5), ×4, 60 cm⁻¹, 3.1 km/s, 0.32 ps, 1.1%. The modes nearest Γ also stand for the longer waves that the mesh misses, so their shares, and those of the lowest frequencies, depend on the mesh. The four-phonon rates are sampled at random, so the lifetime and share of a mode that is scattered mostly that way can be far off.", "It would be 35% higher without four-phonon scattering, the same with one isotope of each element, and the same by relaxation times, which treat every collision as resisting the flow. Tunnelling between modes gives 95% of it, or 2.1 W/(m K), which is left out of the shares of the heat above. In grains of 100 nm, whose walls scatter every phonon, it is 2.23 W/(m K), or 100% as much. That includes 2.1 W/(m K) of tunnelling, which was calculated again with the walls' scattering added to the modes' widths. Of the heat in those grains, tunnelling aside, half is carried below 88 cm⁻¹ and nine tenths below 1081, and the lowest three branches carry 48%. Tunnelling isn't calculated again for the mean values without four-phonon scattering and with one isotope of each element, but is held at 2.1 W/(m K).", "By the fitted force constants, the lowest optical mode at Γ is 74 cm⁻¹, with 62% of its kinetic energy on O (16% on O3 and 15% on O1), 17% on P and 15% on V; and the lowest mode of the waves that double the cell, at q = (1/2, 0, 1/2), is 31 cm⁻¹, with 49% of its kinetic energy on O (11% on O6), 27% on V and 17% on P. Under 40 cm⁻¹ the fit can be off by tens of cm⁻¹, and can hide a weak instability. A mode can be low because its atoms are heavy, so these shares needn't show which atom is held most loosely.", "At 600 K its phonons are strongly damped. Heat then also shifts their frequencies, which is left out, and can change the value by a third or more. The widths and the four-phonon share may be too high, and the conductivity too low, since the crystal has stiff bonds, with phonons up to 3559 cm⁻¹, and where such bonds swing, as in a molecular ion, this method can overstate four-phonon scattering. Hydrogen's zero-point motion is large, and its effect on the force constants is left out. In our test, r²SCAN gave LiH 1.5 times its measured conductivity, and NaH 3 times a pressed pellet's.", "A separate calculation of its harmonic spectrum, by frozen waves, found no imaginary mode at its own wavevectors.", "The remaining notes are on the crystal's structure and ground state.", "The crystal's relaxation moved far from the starting structure.", "Its cell's a ends 13% longer than in the measured structure from which it began, which is beyond the usual error.", "The magnetic order is undecided, since the lowest states are too close to rank with confidence."]}, "run_times": {"this_property": ["Drawing of randomly displaced supercells: 8 s on 4 vCPUs (AMD EPYC).", "r²SCAN+U+rVV10 single point, 146 runs (spin-polarised): from 11 s (120 atoms, 2 k-points) to 69 s (150 atoms, 6 k-points) on 16 vCPUs, summing to 73 min.", "PBEsol+U single point, 2 runs (30 atoms, 45 k-points, spin-polarised): 18 to 28 s each on 4 vCPUs.", "PBEsol+U search for the lowest filling of the orbitals (30 atoms, 12 k-points, spin-polarised, light settings): 21 s on 4 vCPUs (Intel Xeon).", "PBEsol+U relaxation, 3 runs (30 atoms, spin-polarised): from 10 s (36 k-points, 2 steps) to 41 s (45 k-points, 14 steps) on 16 vCPUs (AMD EPYC), summing to 82 s.", "PBEsol+U single point with band energies, 2 runs (30 atoms, 140 k-points, spin-polarised): 40 s (bands at 66 k-points) and 49 s (bands at 94 k-points) on 16 vCPUs.", "PBEsol+U DFPT permittivity and Born charges with their ground state (30 atoms, 50 k-points, further k-points of its own for the field's response, spin-polarised): 51 s on 16 vCPUs (Intel Xeon).", "phono3py and FourPhonon, phonon Boltzmann transport with three-phonon scattering and randomly sampled four-phonon processes, after a fit of force constants to given forces (30 atoms, 175 three-phonon q-points): 23 min on 32 vCPUs (Intel Xeon).", "Together these used 33 vCPU-hours."]}}